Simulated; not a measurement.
{"formula": "Ba2CrS3", "space_group": "Pnma", "property": "phonon spectrum", "method": {"name": "harmonic phonons by finite displacements in r²SCAN+rVV10", "program": "The DFT code for the forces and phonopy 4.13 for the interpolation, with our own scripts for the force constants and sums", "known_error": "In our tests on crystals that r²SCAN makes magnetic metals, the highest optical frequency at Γ, without any longitudinal shift, was typically 4% from the measured one and at worst 19% (12 crystals), but it gave a stable ferromagnet (hcp Co) a large imaginary mode in two programs."}, "notes": ["The force constants are from frozen waves at 8 distinct wavevectors, on a superlattice that is at least 8 Å across. The softest waves were calculated again with more k-points.", "The electrons are smeared by 0.15 eV, which weakens any anomaly that comes from the Fermi surface.", "On a superlattice under 10 Å across the displacements may be off by 5% or more, since it has few of the long waves on which they rest.", "The sums over the modes are given whether or not the crystal survives to each temperature, and leave out anharmonicity, thermal expansion, the electrons' part and the spins' part.", "The k-points can move a metal's low modes far: in our tests a denser mesh raised one by half in one metal, and made a large imaginary one real in another.", "An instability that the Fermi surface causes between the calculated wavevectors could be missed, as could a weak one to a uniform strain.", "The Debye temperature is that of a Debye spectrum with the same mean frequency, and can lie far from the usual one, which rests on the sound waves.", "The dispersion's lines are in the reciprocal axes of the conventional cell, and run from Γ up to the wave that doubles the primitive cell. A point with * is interpolated, which is least sure for the lowest branches, and can make a real mode imaginary. On a superlattice under 10 Å across, a low mode with * can be off by half or more, as one was in our test of HfVGe.", "Wavevectors q are in the reciprocal axes of the conventional cell.", "The remaining notes are on the crystal's structure and ground state.", "Without a U, r²SCAN+rVV10 can turn an insulating sulfide or selenide with moments into a metal, as r²SCAN did GaV₄S₈ in our tests, though most such metals had no gap in HSE06 either.", "r²SCAN+rVV10 can give a metal moments that are too large, or that the real one lacks, and can choose the wrong order.", "r²SCAN puts the magnetic metals Cr, Fe and Co too low in energy beside many of their compounds, so this crystal's energy above the hull may be too high."], "caution": "The crystal's structure or ground state is in some doubt; see the notes after the results.", "structure": {"cell": {"a": 8.643, "b": 4.4, "c": 16.87}, "sites": [["Ba", "4c", 0.0923, 0.25, 0.2108], ["Ba", "4c", 0.2408, 0.25, 0.955], ["Cr", "4c", 0.121, 0.25, 0.6318], ["S", "4c", 0.1713, 0.25, 0.7708], ["S", "4c", 0.3681, 0.25, 0.5688], ["S", "4c", 0.4798, 0.25, 0.1051]], "relaxed_in": "r²SCAN+rVV10", "starting_structure": "a guess, made by putting other elements into another crystal's structure, and relaxing or resizing it with learned potentials"}, "values": {"has_imaginary_modes": false, "highest_frequency_cm-1": 318, "optical_frequencies_at_gamma_cm-1": [39, 41, 42, 43, 59, 64, 65, 66, 67, 68, 76, 77, 78, 82, 89, 89, 90, 95, 96, 102, 102, 104, 106, 108, 109, 109, 110, 112, 114, 115, 126, 127, 128, 166, 171, 172, 173, 174, 174, 177, 178, 178, 180, 182, 189, 190, 190, 191, 192, 192, 195, 208, 209, 218, 227, 227, 237, 257, 268, 275, 290, 293, 301, 306, 306, 306, 307, 307, 318], "frequencies_at_zone_boundary_cm-1": {"q = (0, 0, 1/2)": [22, 22, 22, 22, 41, 41, 56, 56, 57, 57, 65, 65, 71, 71, 78, 78, 89, 89, 89, 89, 96, 96, 103, 103, 104, 104, 109, 109, 110, 110, 110, 110, 122, 122, 128, 128, 169, 169, 173, 173, 174, 174, 175, 175, 178, 178, 188, 188, 189, 189, 192, 192, 193, 193, 213, 213, 217, 217, 234, 234, 260, 260, 287, 287, 293, 293, 306, 306, 307, 307, 314, 314], "q = (1/2, 0, 1/2)": [40, 40, 46, 46, 47, 47, 49, 49, 70, 70, 71, 71, 74, 74, 74, 74, 79, 79, 80, 80, 93, 93, 96, 96, 107, 107, 109, 109, 110, 110, 114, 114, 120, 120, 125, 125, 174, 174, 174, 174, 175, 175, 176, 176, 179, 179, 186, 186, 190, 190, 192, 192, 199, 199, 206, 206, 222, 222, 223, 223, 266, 266, 283, 283, 298, 298, 306, 306, 306, 306, 311, 311], "q = (1/2, 0, 0)": [42, 42, 44, 44, 49, 49, 51, 51, 64, 64, 70, 70, 72, 72, 76, 76, 76, 76, 89, 89, 92, 92, 96, 96, 107, 107, 108, 108, 109, 109, 112, 112, 121, 121, 125, 125, 171, 171, 175, 175, 176, 176, 178, 178, 180, 180, 186, 186, 190, 190, 192, 192, 195, 195, 210, 210, 220, 220, 224, 224, 265, 265, 284, 284, 297, 297, 306, 306, 306, 306, 311, 311], "q = (0, 1/2, 0)": [62, 62, 64, 64, 70, 70, 75, 75, 76, 76, 78, 78, 80, 80, 83, 83, 89, 89, 89, 89, 93, 93, 105, 105, 123, 123, 128, 128, 132, 132, 134, 134, 139, 139, 140, 140, 167, 167, 171, 171, 178, 178, 180, 180, 185, 185, 197, 197, 200, 200, 204, 204, 208, 208, 208, 208, 216, 216, 223, 223, 228, 228, 237, 237, 251, 251, 268, 268, 288, 288, 299, 299], "q = (0, 1/2, 1/2)": [63, 63, 64, 64, 69, 69, 74, 74, 78, 78, 79, 79, 80, 80, 83, 83, 89, 89, 91, 91, 92, 92, 105, 105, 124, 124, 127, 127, 132, 132, 135, 135, 139, 139, 140, 140, 167, 167, 171, 171, 178, 178, 180, 180, 185, 185, 198, 198, 199, 199, 203, 203, 208, 208, 210, 210, 214, 214, 221, 221, 232, 232, 236, 236, 251, 251, 268, 268, 288, 288, 299, 299], "q = (1/2, 1/2, 0)": [69, 69, 69, 69, 72, 72, 72, 72, 77, 77, 77, 77, 82, 82, 82, 82, 88, 88, 88, 88, 95, 95, 95, 95, 124, 124, 124, 124, 133, 133, 133, 133, 138, 138, 138, 138, 169, 169, 169, 169, 176, 176, 176, 176, 194, 194, 194, 194, 201, 201, 201, 201, 206, 206, 206, 206, 218, 218, 218, 218, 235, 235, 235, 235, 260, 260, 260, 260, 291, 291, 291, 291], "q = (1/2, 1/2, 1/2)": [69, 69, 69, 69, 71, 71, 71, 71, 79, 79, 79, 79, 81, 81, 81, 81, 88, 88, 88, 88, 95, 95, 95, 95, 124, 124, 124, 124, 133, 133, 133, 133, 138, 138, 138, 138, 169, 169, 169, 169, 176, 176, 176, 176, 193, 193, 193, 193, 203, 203, 203, 203, 205, 205, 205, 205, 217, 217, 217, 217, 236, 236, 236, 236, 260, 260, 260, 260, 291, 291, 291, 291]}, "dispersion_cm-1": {"(ζ, 0, 0)": {"ζ = 0": [0, 0, 0, 39, 41, 43, 43, 59, 64, 65, 66, 67, 68, 76, 77, 78, 82, 89, 89, 90, 95, 96, 101, 102, 104, 106, 108, 109, 109, 110, 112, 114, 115, 126, 127, 128, 166, 171, 172, 173, 174, 174, 177, 178, 178, 180, 182, 189, 189, 190, 191, 192, 192, 195, 208, 209, 218, 227, 227, 237, 257, 268, 275, 290, 293, 301, 306, 306, 307, 307, 307, 318], "ζ = 1/4*": [22, 25, 37, 44, 45, 46, 48, 56, 60, 63, 65, 69, 70, 72, 78, 79, 83, 84, 84, 89, 93, 98, 100, 102, 104, 104, 106, 108, 108, 111, 111, 115, 116, 124, 126, 127, 170, 171, 173, 174, 175, 177, 177, 178, 178, 180, 180, 188, 189, 190, 192, 192, 194, 201, 202, 212, 216, 224, 224, 233, 261, 267, 277, 290, 294, 300, 306, 306, 306, 307, 308, 316], "ζ = 1/2": [42, 42, 44, 44, 49, 49, 51, 51, 64, 64, 70, 70, 72, 72, 76, 76, 76, 76, 89, 89, 92, 92, 96, 96, 107, 107, 108, 108, 109, 109, 112, 112, 121, 121, 125, 125, 171, 171, 175, 175, 176, 176, 178, 178, 180, 180, 186, 186, 190, 190, 192, 192, 195, 195, 210, 210, 220, 220, 224, 224, 265, 265, 284, 284, 297, 297, 306, 306, 306, 306, 311, 311]}, "(0, ζ, 0)": {"ζ = 0": [0, 0, 0, 39, 41, 43, 43, 59, 64, 65, 66, 67, 68, 76, 77, 78, 82, 89, 89, 90, 95, 96, 101, 102, 104, 106, 108, 109, 109, 110, 112, 114, 115, 126, 127, 128, 166, 171, 172, 173, 174, 174, 177, 178, 178, 180, 182, 189, 189, 190, 191, 192, 192, 195, 208, 209, 218, 227, 227, 237, 257, 268, 275, 290, 293, 301, 306, 306, 307, 307, 307, 318], "ζ = 1/4*": [41, 42, 51, 53, 59, 67, 70, 74, 74, 75, 75, 76, 79, 81, 83, 83, 84, 87, 90, 91, 91, 92, 93, 98, 114, 115, 115, 118, 120, 122, 125, 127, 131, 132, 134, 136, 166, 167, 171, 171, 174, 175, 177, 177, 184, 187, 188, 192, 193, 198, 198, 198, 204, 207, 208, 208, 211, 213, 217, 221, 244, 252, 257, 268, 274, 276, 284, 292, 297, 301, 301, 310], "ζ = 1/2": [62, 62, 64, 64, 70, 70, 75, 75, 76, 76, 78, 78, 80, 80, 83, 83, 89, 89, 89, 89, 93, 93, 105, 105, 123, 123, 128, 128, 132, 132, 134, 134, 139, 139, 140, 140, 167, 167, 171, 171, 178, 178, 180, 180, 185, 185, 197, 197, 200, 200, 204, 204, 208, 208, 208, 208, 216, 216, 223, 223, 228, 228, 237, 237, 251, 251, 268, 268, 288, 288, 299, 299]}, "(0, 0, ζ)": {"ζ = 0": [0, 0, 0, 39, 41, 43, 43, 59, 64, 65, 66, 67, 68, 76, 77, 78, 82, 89, 89, 90, 95, 96, 101, 102, 104, 106, 108, 109, 109, 110, 112, 114, 115, 126, 127, 128, 166, 171, 172, 173, 174, 174, 177, 178, 178, 180, 182, 189, 189, 190, 191, 192, 192, 195, 208, 209, 218, 227, 227, 237, 257, 268, 275, 290, 293, 301, 306, 306, 307, 307, 307, 318], "ζ = 1/4*": [11, 11, 21, 32, 33, 50, 50, 58, 59, 62, 64, 66, 69, 74, 76, 80, 84, 89, 90, 93, 94, 96, 102, 102, 104, 106, 108, 109, 110, 110, 111, 111, 118, 125, 126, 128, 167, 171, 172, 173, 173, 174, 176, 177, 178, 178, 184, 189, 190, 190, 191, 192, 192, 194, 210, 211, 217, 222, 231, 236, 258, 264, 280, 290, 293, 297, 306, 306, 307, 307, 310, 317], "ζ = 1/2": [22, 22, 22, 22, 41, 41, 56, 56, 57, 57, 65, 65, 71, 71, 78, 78, 89, 89, 89, 89, 96, 96, 103, 103, 104, 104, 109, 109, 110, 110, 110, 110, 122, 122, 128, 128, 169, 169, 173, 173, 174, 174, 175, 175, 178, 178, 188, 188, 189, 189, 192, 192, 193, 193, 213, 213, 217, 217, 234, 234, 260, 260, 287, 287, 293, 293, 306, 306, 307, 307, 314, 314]}}, "density_of_states": {"bin_width_cm-1": 20, "percent_of_modes": [0, 1, 5, 13, 13, 7, 10, 1, 11, 11, 10, 3, 3, 4, 5, 4]}, "mean_frequency_cm-1": 156, "mean_frequency_by_element_cm-1": {"Ba": 88, "Cr": 179, "S": 194}, "debye_temperature_of_the_mean_frequency_K": 299, "widest_gap_cm-1": 20, "branch_groups": [{"branches": 36, "range_cm-1": [0, 145], "kinetic_energy_percent": {"Ba": 63, "S": 20, "Cr": 17}}, {"branches": 36, "range_cm-1": [165, 318], "kinetic_energy_percent": {"S": 80, "Cr": 16}}], "zero_point_energy_meV_per_atom": 29.0, "vibrational_free_energy_meV_per_atom": {"50 K": 28, "100 K": 24, "200 K": 2, "298 K": -30, "600 K": -172, "1000 K": -420}, "vibrational_entropy_J_per_K_mol_atoms": {"50 K": 4.5, "100 K": 13.2, "200 K": 26.9, "298 K": 36.0, "600 K": 52.9, "1000 K": 65.6}, "isochoric_heat_capacity_J_per_K_mol_atoms": {"50 K": 8.5, "100 K": 16.6, "200 K": 22.1, "298 K": 23.6, "600 K": 24.6, "1000 K": 24.8}, "isochoric_specific_heat_at_298_K_J_per_g_K": 0.335, "mean_on_site_force_constant_N_per_m": {"Ba": 72, "Cr": 117, "S": 78}, "rms_displacement_along_one_axis_at_298_K_Å": {"Ba": 0.103, "Cr": 0.1, "S": 0.108}, "rms_displacement_along_one_axis_at_0_K_Å": {"Ba": 0.04, "Cr": 0.048, "S": 0.056}, "rms_displacement_by_axis_at_298_K_Å": {"Ba": {"a": 0.107, "b": 0.1, "c": 0.102}, "Cr": {"a": 0.102, "b": 0.096, "c": 0.103}, "S": {"a": 0.113, "b": 0.102, "c": 0.108}}}, "ground_state": {"method": "r²SCAN+rVV10", "program": "dft", "energy_above_hull_meV_per_atom": 60, "magnetic_order": "antiferromagnetic", "kind_of_order_is_decided_in_this_method": false}, "notes_on_the_results": {"notes": ["The zone's boundary is listed only where a wave doubles the cell. The softest mode there has 66% of its kinetic energy on Ba, 22% on S and 12% on Cr, and moves the atoms mostly along a.", "The forces are those of its calculated antiferromagnetic order at 0 K.", "The remaining notes are on the crystal's structure and ground state.", "The magnetic order is undecided, since the lowest states are too close to rank with confidence."]}, "run_times": {"this_property": ["r²SCAN+rVV10 single point, 112 runs (spin-polarised): from 59 s (24 atoms, 96 k-points) to 17 min (48 atoms, 128 k-points) on 16 vCPUs, summing to 10 h.", "phonopy, phonon spectrum and thermal properties from given force constants (24 atoms): 3 s on 4 vCPUs (AMD EPYC).", "phonopy, phonon density of states from given force constants (24 atoms): 2 s on 4 vCPUs (AMD EPYC).", "phonopy, phonon dispersion from given force constants (24 atoms): 2 s on 4 vCPUs (AMD EPYC).", "Together these used 160 vCPU-hours."]}}